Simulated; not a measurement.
{"formula": "Pd13Sb2", "space_group": "P-1", "property": "electric field gradients and quadrupole couplings", "method": {"name": "r²SCAN", "program": "our DFT code", "known_error": "In our tests on 74 crystals, 83 quadrupole couplings of various elements lay typically 10% from the measured ones, and within 25% four times in five, though small ones can be far off."}, "notes": ["The gradients are for atoms at rest. Vzz is the tensor's principal value of largest size. A coupling is the size of eQVzz/h, for the isotope's tabulated quadrupole moment Q (Stone, IAEA, INDC(NDS)-0833, 2021). A site's number counts its element's sites in the structure's order.", "Spin–orbit coupling is left out, which can move the gradients at and beside Sb. In our tests it moved some heavy elements' by next to nothing, and Bi's in Bi₂Se₃ by over half."], "caution": "Some of these results are doubtful; see the notes after them.", "structure": {"cell": {"a": 6.129, "b": 6.343, "c": 6.914, "alpha": 67.47, "beta": 70.71, "gamma": 83.98}, "sites": [["Pd", "1a", 0, 0, 0], ["Pd", "2i", 0.0669, 0.7393, 0.3985], ["Pd", "2i", 0.1921, 0.2146, 0.1855], ["Pd", "2i", 0.2668, 0.9367, 0.5939], ["Pd", "2i", 0.3251, 0.6674, 0.9974], ["Pd", "2i", 0.4013, 0.3974, 0.3901], ["Pd", "2i", 0.47, 0.1283, 0.7992], ["Sb", "2i", 0.1556, 0.4617, 0.7688]], "relaxed_in": "r²SCAN", "starting_structure": "a calculated one from the Alexandria database"}, "values": {"sites": {"Pd1": {"Vzz_1e21_V_per_m2": 5.48, "asymmetry": 0.28, "isotope": "105Pd", "quadrupole_coupling_size_MHz": 87.5, "highest_NQR_line_MHz": 25.8}, "Pd2": {"Vzz_1e21_V_per_m2": 4.12, "asymmetry": 0.71, "isotope": "105Pd", "quadrupole_coupling_size_MHz": 65.8, "highest_NQR_line_MHz": 18.3}, "Pd3": {"Vzz_1e21_V_per_m2": 4.41, "asymmetry": 0.95, "isotope": "105Pd", "quadrupole_coupling_size_MHz": 70.4, "highest_NQR_line_MHz": 18.8}, "Pd4": {"Vzz_1e21_V_per_m2": 2.61, "asymmetry": 0.31, "isotope": "105Pd", "quadrupole_coupling_size_MHz": 41.7, "highest_NQR_line_MHz": 12.3}, "Pd5": {"Vzz_1e21_V_per_m2": 3.46, "asymmetry": 0.72, "isotope": "105Pd", "quadrupole_coupling_size_MHz": 55.3, "highest_NQR_line_MHz": 15.3}, "Pd6": {"Vzz_1e21_V_per_m2": 3.39, "asymmetry": 1.0, "isotope": "105Pd", "quadrupole_coupling_size_MHz": 54.2, "highest_NQR_line_MHz": 14.3}, "Pd7": {"Vzz_1e21_V_per_m2": 4.32, "asymmetry": 0.17, "isotope": "105Pd", "quadrupole_coupling_size_MHz": 68.9, "highest_NQR_line_MHz": 20.6}, "Sb": {"Vzz_1e21_V_per_m2": -5.21, "asymmetry": 0.92, "Vzz_axis": "at 57° to its shortest bond (to Pd)", "isotope": "121Sb", "quadrupole_coupling_size_MHz": 68.5, "highest_NQR_line_MHz": 18.4}}}, "ground_state": {"method": "r²SCAN", "program": "our DFT code", "energy_above_hull_meV_per_atom": 20, "magnetic_order": "none"}, "notes_on_the_results": {"notes": ["By Löwdin's projections, Sb's p orbital along the axis of Vzz holds 1.06 electrons, and the two across it 1.02 each on average. These counts move charge from anions to cations, so they compare only between sites with like neighbours, and to about 0.03 electron. In our tests an imbalance of under 0.2 electron followed the gradient poorly.", "The gradient at Pd1, Pd2, Pd3, Pd4, Pd5, Pd6 and Pd7 is what is left of large parts that cancel. In our repeats of gradients over 0.3 × 10²¹ V/m² that passed our other checks, our DFT code's and VASP's sizes differed by over a quarter at 3 of 36 sites of Pd and 12 of 55 of Pt.", "At Pd1, Pd2, Pd3, Pd4, Pd5, Pd6 and Pd7, a coarser mesh of k-points may change the gradient by up to a quarter, or by 0.04 × 10²¹ V/m² where it is small.", "Where the asymmetry is near 1, Vzz's sign and axis say little.", "The remaining notes are on the crystal's structure and ground state.", "The crystal lies 20 meV per atom above another structure of this formula, one built by analogy with a form of Pd₁₃Sn₂, in space group P-1 too but with its atoms arranged differently."]}, "run_times": {"this_property": ["Our DFT code, r²SCAN single point with electric field gradients, 2 runs (15 atoms): 81 s (384 k-points) and 2.3 min (880 k-points) on 16 vCPUs (Intel Xeon).", "Our DFT code, r²SCAN single point (15 atoms, 384 k-points): 61 s on 16 vCPUs (Intel Xeon).", "Together these used 75 vCPU-minutes."]}}